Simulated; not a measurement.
{"series": "Core levels of the products of the adsorption of RuO4 on Si₀.₅Ge₀.₅(100)", "what_changes": "how the surface is ended", "about": "These values are gathered from the members' own records, and the series may have further members that aren't given here. A pair of members is compared in the methods that have both. The methods disagree on it if two put it in opposite orders, each by more than any stated margin, and it's otherwise too close to tell if one is within that margin. Signs are counted likewise. A percentage is null where the mean size is within the margin. Agreement between methods doesn't show that they're right.", "quantities": [{"quantity": "Ru 3d5/2 binding energy from the clean face's vacuum level, in eV", "methods_and_checks": ["Plane-wave PAW DFT in VASP 6.6.1, as the difference of total energies with and without a core hole, corrected on a surface for the hole's periodic images. Each functional takes the same structure, which r²SCAN+rVV10 in our DFT code relaxed, mostly from a learned potential's proposal. Each element's binding energies are tied to one measured line, so the functionals' agreement on their size shows little, and it's their changes between members that test them. The runs have a frozen core, and on our test molecules r²SCAN's 2p shifts of Al, Si, P and S were on average 6 to 7% larger than all-electron PySCF's, by up to 0.6 eV, and some metals' were off by as large a share or more. A small shift whose initial- and final-state parts nearly cancel can be off by a larger one. A member with unlike atoms of an element gives the sort that its note names. Unless the quantity names an element, that atom can be of another element from one member to the next, as the one that binds comes first. Outside metals each face has its own zero, its vacuum level, so a change of binding energy between faces includes that of their potentials, and spectra wouldn't show it as it stands. Members can differ in their site and coverage, and their own records have the known errors."], "members": [{"member": "bare Si₀.₅Ge₀.₅(100), with buckled dimers (p(2×2))", "note": "3d5/2 of Ru in O3Ru, bonded to 3 O, and to Si and 2 Ge of the surface; its sort is unchecked against measurements", "r²SCAN": 284.61, "HSE06": 284.45, "PBEsol": 284.39}, {"member": "Si₀.₅Ge₀.₅(100)-(2×1), with one Cl on each dimer atom", "note": "3d5/2 of Ru in O3Ru, bonded to 3 O, and to Ge of the surface; its own record has a doubt; its sort is unchecked against measurements. Its energy was slow to settle, probably as electrons drifted into a level that the hole pulls down, so every functional's value may include some or all of that transfer.", "r²SCAN": 287.33, "HSE06": 287.63, "PBEsol": 286.93}, {"member": "Si₀.₅Ge₀.₅(100)-(2×1), with one H on each dimer atom", "note": "3d5/2 of Ru in O3Ru, bonded to 3 O, and to Ge of the surface; its own record has a doubt; its sort is unchecked against measurements. Its energy was slow to settle, probably as electrons drifted into a level that the hole pulls down, so every functional's value may include some or all of that transfer.", "HSE06": 288.16, "PBEsol": 287.34}, {"member": "Si₀.₅Ge₀.₅(100), with OH on each dimer's Si and H on its Ge, on alternate sides of the row", "note": "3d5/2 of Ru in O3Ru, bonded to 3 O, and to Ge of the surface; its own record has a doubt; its sort is unchecked against measurements. Its energy was slow to settle, probably as electrons drifted into a level that the hole pulls down, so every functional's value may include some or all of that transfer.", "r²SCAN": 285.84, "HSE06": 286.24, "PBEsol": 285.49}]}, {"quantity": "shift from free RuO4's Ru bonded to 4 O, in eV", "methods_and_checks": ["Plane-wave PAW DFT in VASP 6.6.1, as the difference of total energies with and without a core hole, corrected on a surface for the hole's periodic images. Each functional takes the same structure, which r²SCAN+rVV10 in our DFT code relaxed, mostly from a learned potential's proposal. Each element's binding energies are tied to one measured line, so the functionals' agreement on their size shows little, and it's their changes between members that test them. The runs have a frozen core, and on our test molecules r²SCAN's 2p shifts of Al, Si, P and S were on average 6 to 7% larger than all-electron PySCF's, by up to 0.6 eV, and some metals' were off by as large a share or more. A small shift whose initial- and final-state parts nearly cancel can be off by a larger one. A member with unlike atoms of an element gives the sort that its note names. Unless the quantity names an element, that atom can be of another element from one member to the next, as the one that binds comes first. Outside metals each face has its own zero, its vacuum level, so a change of binding energy between faces includes that of their potentials, and spectra wouldn't show it as it stands. Members can differ in their site and coverage, and their own records have the known errors."], "members": [{"member": "bare Si₀.₅Ge₀.₅(100), with buckled dimers (p(2×2))", "note": "3d5/2 of Ru in O3Ru, bonded to 3 O, and to Si and 2 Ge of the surface; counted from free RuO4's Ru bonded to 4 O; its sort is unchecked against measurements", "r²SCAN": -11.04, "HSE06": -11.76, "PBEsol": -10.45}, {"member": "Si₀.₅Ge₀.₅(100)-(2×1), with one Cl on each dimer atom", "note": "3d5/2 of Ru in O3Ru, bonded to 3 O, and to Ge of the surface; counted from free RuO4's Ru bonded to 4 O; its own record has a doubt; its sort is unchecked against measurements. Its energy was slow to settle, probably as electrons drifted into a level that the hole pulls down, so every functional's value may include some or all of that transfer.", "r²SCAN": -8.32, "HSE06": -8.58, "PBEsol": -7.91}, {"member": "Si₀.₅Ge₀.₅(100)-(2×1), with one H on each dimer atom", "note": "3d5/2 of Ru in O3Ru, bonded to 3 O, and to Ge of the surface; counted from free RuO4's Ru bonded to 4 O; its own record has a doubt; its sort is unchecked against measurements. Its energy was slow to settle, probably as electrons drifted into a level that the hole pulls down, so every functional's value may include some or all of that transfer.", "r²SCAN": -7.95, "HSE06": -8.05, "PBEsol": -7.5}, {"member": "Si₀.₅Ge₀.₅(100), with OH on each dimer's Si and H on its Ge, on alternate sides of the row", "note": "3d5/2 of Ru in O3Ru, bonded to 3 O, and to Ge of the surface; counted from free RuO4's Ru bonded to 4 O; its own record has a doubt; its sort is unchecked against measurements. Its energy was slow to settle, probably as electrons drifted into a level that the hole pulls down, so every functional's value may include some or all of that transfer.", "r²SCAN": -9.81, "HSE06": -9.97, "PBEsol": -9.36}], "agreement": {"margin": 0.1, "all methods": {"on_each_member's_sign": {"agree": 4, "disagree": 0}, "on_each_pair's_order": {"agree": 6, "disagree": 0}}, "HSE06 against r²SCAN": {"on_each_member's_sign": {"agree": 4, "disagree": 0}, "on_each_pair's_order": {"agree": 6, "disagree": 0}, "mean_difference": -0.31, "mean_absolute_difference_as_percent_of_the_mean_size": 3.3, "mean_absolute_difference_in_changes_between_members_as_percent_of_their_mean_size": 18.2}, "PBEsol against r²SCAN": {"on_each_member's_sign": {"agree": 4, "disagree": 0}, "on_each_pair's_order": {"agree": 6, "disagree": 0}, "mean_difference": 0.475, "mean_absolute_difference_as_percent_of_the_mean_size": 5.1, "mean_absolute_difference_in_changes_between_members_as_percent_of_their_mean_size": 5.0}}}, {"quantity": "O 1s binding energy from the clean face's vacuum level, in eV", "methods_and_checks": ["Plane-wave PAW DFT in VASP 6.6.1, as the difference of total energies with and without a core hole, corrected on a surface for the hole's periodic images. Each functional takes the same structure, which r²SCAN+rVV10 in our DFT code relaxed, mostly from a learned potential's proposal. Each element's binding energies are tied to one measured line, so the functionals' agreement on their size shows little, and it's their changes between members that test them. The runs have a frozen core, and on our test molecules r²SCAN's 2p shifts of Al, Si, P and S were on average 6 to 7% larger than all-electron PySCF's, by up to 0.6 eV, and some metals' were off by as large a share or more. A small shift whose initial- and final-state parts nearly cancel can be off by a larger one. A member with unlike atoms of an element gives the sort that its note names. Unless the quantity names an element, that atom can be of another element from one member to the next, as the one that binds comes first. Outside metals each face has its own zero, its vacuum level, so a change of binding energy between faces includes that of their potentials, and spectra wouldn't show it as it stands. Members can differ in their site and coverage, and their own records have the known errors."], "members": [{"member": "bare Si₀.₅Ge₀.₅(100), with buckled dimers (p(2×2))", "note": "1s of O in O3Ru, bonded to Ru, and to Si and Ge of the surface; its sort is unchecked against measurements", "r²SCAN": 535.39, "HSE06": 535.23, "PBEsol": 535.46}, {"member": "Si₀.₅Ge₀.₅(100)-(2×1), with one Cl on each dimer atom", "note": "1s of O in O3Ru, bonded to Ru, and to 2 Si of the surface; its sort is unchecked against measurements", "r²SCAN": 537.96, "HSE06": 537.94, "PBEsol": 537.91}, {"member": "Si₀.₅Ge₀.₅(100)-(2×1), with one H on each dimer atom", "note": "1s of O, bonded to 2 Si of the surface; its sort is unchecked against measurements", "r²SCAN": 535.8, "HSE06": 535.69, "PBEsol": 535.83}, {"member": "Si₀.₅Ge₀.₅(100), with OH on each dimer's Si and H on its Ge, on alternate sides of the row", "note": "1s of O in O3Ru, bonded to Ru, and to 2 Si of the surface; its sort is unchecked against measurements", "r²SCAN": 536.34, "HSE06": 536.32, "PBEsol": 536.35}], "agreement": {"margin": 0.1, "all methods": {"on_each_member's_sign": {"agree": 4, "disagree": 0}, "on_each_pair's_order": {"agree": 6, "disagree": 0}}, "HSE06 against r²SCAN": {"on_each_member's_sign": {"agree": 4, "disagree": 0}, "on_each_pair's_order": {"agree": 6, "disagree": 0}, "mean_difference": -0.0775, "mean_absolute_difference_as_percent_of_the_mean_size": 0.0, "mean_absolute_difference_in_changes_between_members_as_percent_of_their_mean_size": 6.2}, "PBEsol against r²SCAN": {"on_each_member's_sign": {"agree": 4, "disagree": 0}, "on_each_pair's_order": {"agree": 6, "disagree": 0}, "mean_difference": 0.015, "mean_absolute_difference_as_percent_of_the_mean_size": 0.0, "mean_absolute_difference_in_changes_between_members_as_percent_of_their_mean_size": 4.6}}}, {"quantity": "shift from free RuO4's O bonded to Ru, in eV", "methods_and_checks": ["Plane-wave PAW DFT in VASP 6.6.1, as the difference of total energies with and without a core hole, corrected on a surface for the hole's periodic images. Each functional takes the same structure, which r²SCAN+rVV10 in our DFT code relaxed, mostly from a learned potential's proposal. Each element's binding energies are tied to one measured line, so the functionals' agreement on their size shows little, and it's their changes between members that test them. The runs have a frozen core, and on our test molecules r²SCAN's 2p shifts of Al, Si, P and S were on average 6 to 7% larger than all-electron PySCF's, by up to 0.6 eV, and some metals' were off by as large a share or more. A small shift whose initial- and final-state parts nearly cancel can be off by a larger one. A member with unlike atoms of an element gives the sort that its note names. Unless the quantity names an element, that atom can be of another element from one member to the next, as the one that binds comes first. Outside metals each face has its own zero, its vacuum level, so a change of binding energy between faces includes that of their potentials, and spectra wouldn't show it as it stands. Members can differ in their site and coverage, and their own records have the known errors."], "members": [{"member": "bare Si₀.₅Ge₀.₅(100), with buckled dimers (p(2×2))", "note": "1s of O in O3Ru, bonded to Ru, and to Si and Ge of the surface; counted from free RuO4's O bonded to Ru; its sort is unchecked against measurements", "r²SCAN": -3.93, "HSE06": -4.15, "PBEsol": -3.96}, {"member": "Si₀.₅Ge₀.₅(100)-(2×1), with one Cl on each dimer atom", "note": "1s of O in O3Ru, bonded to Ru, and to 2 Si of the surface; counted from free RuO4's O bonded to Ru; its sort is unchecked against measurements", "r²SCAN": -1.36, "HSE06": -1.44, "PBEsol": -1.51}, {"member": "Si₀.₅Ge₀.₅(100)-(2×1), with one H on each dimer atom", "note": "1s of O, bonded to 2 Si of the surface; counted from free RuO4's O bonded to Ru; its sort is unchecked against measurements", "r²SCAN": -3.51, "HSE06": -3.69, "PBEsol": -3.59}, {"member": "Si₀.₅Ge₀.₅(100), with OH on each dimer's Si and H on its Ge, on alternate sides of the row", "note": "1s of O in O3Ru, bonded to Ru, and to 2 Si of the surface; counted from free RuO4's O bonded to Ru; its sort is unchecked against measurements", "r²SCAN": -2.98, "HSE06": -3.06, "PBEsol": -3.07}], "agreement": {"margin": 0.1, "all methods": {"on_each_member's_sign": {"agree": 4, "disagree": 0}, "on_each_pair's_order": {"agree": 6, "disagree": 0}}, "HSE06 against r²SCAN": {"on_each_member's_sign": {"agree": 4, "disagree": 0}, "on_each_pair's_order": {"agree": 6, "disagree": 0}, "mean_difference": -0.14, "mean_absolute_difference_as_percent_of_the_mean_size": 4.8, "mean_absolute_difference_in_changes_between_members_as_percent_of_their_mean_size": 6.3}, "PBEsol against r²SCAN": {"on_each_member's_sign": {"agree": 4, "disagree": 0}, "on_each_pair's_order": {"agree": 6, "disagree": 0}, "mean_difference": -0.0875, "mean_absolute_difference_as_percent_of_the_mean_size": 3.0, "mean_absolute_difference_in_changes_between_members_as_percent_of_their_mean_size": 4.5}}}, {"quantity": "shift from the substrate's own line, of a surface atom that the species has changed, in eV", "methods_and_checks": ["Plane-wave PAW DFT in VASP 6.6.1, as the difference of total energies with and without a core hole, corrected on a surface for the hole's periodic images. Each functional takes the same structure, which r²SCAN+rVV10 in our DFT code relaxed, mostly from a learned potential's proposal. Each element's binding energies are tied to one measured line, so the functionals' agreement on their size shows little, and it's their changes between members that test them. The runs have a frozen core, and on our test molecules r²SCAN's 2p shifts of Al, Si, P and S were on average 6 to 7% larger than all-electron PySCF's, by up to 0.6 eV, and some metals' were off by as large a share or more. A small shift whose initial- and final-state parts nearly cancel can be off by a larger one. A member with unlike atoms of an element gives the sort that its note names. Unless the quantity names an element, that atom can be of another element from one member to the next, as the one that binds comes first. Outside metals each face has its own zero, its vacuum level, so a change of binding energy between faces includes that of their potentials, and spectra wouldn't show it as it stands. Members can differ in their site and coverage, and their own records have the known errors."], "members": [{"member": "bare Si₀.₅Ge₀.₅(100), with buckled dimers (p(2×2))", "note": "3d5/2 of surface Ge bonded to 2 Ge and Si, and to O and Ru of the species; its sort is unchecked against measurements", "r²SCAN": 0.57, "HSE06": 0.62, "PBEsol": 0.52}, {"member": "Si₀.₅Ge₀.₅(100)-(2×1), with one Cl on each dimer atom", "note": "2p3/2 of surface Si bonded to Cl and Si, and to 2 O of the species; its sort is unchecked against measurements", "r²SCAN": 1.94, "HSE06": 1.88, "PBEsol": 1.7}, {"member": "Si₀.₅Ge₀.₅(100)-(2×1), with one H on each dimer atom", "note": "2p3/2 of surface Si bonded to H and Ge, and to 2 O of the species; its sort is unchecked against measurements", "r²SCAN": 1.61, "HSE06": 1.56, "PBEsol": 1.39}, {"member": "Si₀.₅Ge₀.₅(100), with OH on each dimer's Si and H on its Ge, on alternate sides of the row", "note": "2p3/2 of surface Si bonded to O and Si, and to 2 O of the species; its sort is unchecked against measurements", "r²SCAN": 2.04, "HSE06": 1.98, "PBEsol": 1.78}], "agreement": {"margin": 0.1, "all methods": {"on_each_member's_sign": {"agree": 4, "disagree": 0}, "on_each_pair's_order": {"agree": 5, "disagree": 0, "too_close_to_tell": 1}}, "HSE06 against r²SCAN": {"on_each_member's_sign": {"agree": 4, "disagree": 0}, "on_each_pair's_order": {"agree": 5, "disagree": 0, "too_close_to_tell": 1}, "mean_difference": -0.03, "mean_absolute_difference_as_percent_of_the_mean_size": 3.6, "mean_absolute_difference_in_changes_between_members_as_percent_of_their_mean_size": 7.2}, "PBEsol against r²SCAN": {"on_each_member's_sign": {"agree": 4, "disagree": 0}, "on_each_pair's_order": {"agree": 5, "disagree": 0, "too_close_to_tell": 1}, "mean_difference": -0.193, "mean_absolute_difference_as_percent_of_the_mean_size": 12.5, "mean_absolute_difference_in_changes_between_members_as_percent_of_their_mean_size": 13.7}}}]}